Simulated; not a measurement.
{"formula": "Rb3Ac2PuS6", "space_group": "C2/m", "property": "effective masses", "method": {"name": "r²SCAN+rVV10 without spin–orbit coupling or phonons, as the bare bands' conductivity masses, averaged over each edge's carriers at 300 K", "program": "The DFT code and BoltzTraP2 26.3.1"}, "notes": ["A carrier's mass is the harmonic mean over directions.", "The distance to the next band is the least at one k-point, among the states within 0.1 eV of the edge.", "The moments are held in their order, which a real crystal may have lost at 300 K. Another order, even of nearly the same energy, can halve or double a heavy mass.", "Values are capped at 50 mₑ. A heavier mass is only rough, and the interpolation's noise can make it far too light.", "In reality an actinide's 5f bands are much changed by spin–orbit coupling and by correlation, which are left out, so the figures for any edge that is made of them are only a rough guide.", "The remaining notes are on the crystal's structure and ground state.", "A partly filled 5f shell has several states in r²SCAN, and a calculation can end in one that is up to 0.1 eV per atom above the lowest, with another gap and another ranking of the magnetic orders.", "r²SCAN puts the filled 5f levels of plutonium too high and the empty ones too low, so the real gap may be much wider than r²SCAN's.", "With spin–orbit coupling a gap in r²SCAN+rVV10 is usually too narrow, so it needn't be nearer the real one than the gap without.", "r²SCAN+rVV10 can choose the wrong magnetic order, or give one to a crystal that really has none."], "caution": "Some of these results are doubtful; see the notes after them.", "values": {"electron_mass_mₑ": 47, "electron_masses_by_direction_mₑ": {"along b": 17, "at 9° from the normal to the ab plane": "over 50", "at 9° from a": "over 50"}, "electron_density_of_states_mass_mₑ": 17, "effective_density_of_conduction_states_at_300_K_per_cm3": 1.7e+21, "distance_to_the_next_conduction_band_of_its_spin_eV": 0.06, "hole_mass_mₑ": "over 50", "hole_masses_by_direction_mₑ": {"along a": "over 50", "along b": "over 50", "normal to the ab plane": "over 50"}, "hole_density_of_states_mass_mₑ": 20, "effective_density_of_valence_states_at_300_K_per_cm3": 2.2e+21, "distance_to_the_next_valence_band_of_its_spin_eV": 0.16}, "structure": {"cell": {"a": 7.541, "b": 13.023, "c": 8.013, "beta": 108.28}, "sites": [["Rb", "2a", 0, 0, 0], ["Rb", "4g", 0, 0.3322, 0], ["Ac", "4h", 0, 0.1666, 0.5], ["Pu", "2d", 0, 0.5, 0.5], ["S", "4i", 0.2484, 0, 0.7031], ["S", "8j", 0.2272, 0.3406, 0.7029]], "relaxed_in": "r²SCAN+rVV10", "starting_structure": "a calculated one from the Alexandria database"}, "ground_state": {"method": "r²SCAN+rVV10", "program": "dft", "energy_above_hull_meV_per_atom": 9, "magnetic_order": "antiferromagnetic", "kind_of_order_is_decided_in_this_method": false}, "notes_on_the_results": {"notes": ["Electrons: 16.8 mₑ along b, 360 at 9° from the normal to the ab plane and 1000 at 9° from a, with a harmonic mean of 47.5. Their density-of-states mass, with all bands and valleys, is 16.8 mₑ. At the edge's own wavevector, the next band of its spin lies 0.10 eV higher. Among the states within 0.1 eV of the edge, that vertical distance falls to about 0.06 eV.", "Holes: 490 mₑ along a, 2600 along b and 2600 normal to the ab plane, with a harmonic mean of 1100. Their density-of-states mass, with all bands and valleys, is 20.0 mₑ. At the edge's own wavevector, the next band of its spin lies 0.17 eV lower. Among the states within 0.1 eV of the edge, that vertical distance falls to about 0.16 eV.", "The gap of these bands, 1.03 eV, is well under HSE06's, 3.01, so their edges may be other states than the real ones, or have other shapes.", "The magnetic cell is twice as large as the crystal's primitive cell. That folds the bands, so the next band can be the same one, brought from another wavevector.", "The remaining notes are on the crystal's structure and ground state.", "The ground state's moments on plutonium are the spins alone, without the orbital moments that spin–orbit coupling brings. The real moments on plutonium, and their order, may be quite different, or they may vanish.", "The spins lie 7.5 Å or more apart and hardly couple, so they would be paramagnetic at all but the lowest temperatures."], "on_the_method": {"known_error": "We have no test on magnets or on bands as narrow as its electrons' and holes', whose masses depend strongly on the functional, and whose real carriers often hop as small polarons."}}, "run_times": {"this_property": ["r²SCAN+rVV10 single point with band energies, 5 runs (24 atoms, 72 k-points, spin-polarised): from 65 s (bands at 27 k-points) to 7.8 min (bands at 320 k-points) on 16 vCPUs, summing to 17 min.", "BoltzTraP2, band interpolation and Boltzmann transport (24 atoms, 10 bands, 27 irreducible k-points): 2 s on 4 vCPUs (AMD EPYC).", "Together these used 4.4 vCPU-hours."]}}